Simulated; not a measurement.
{"formula": "Ni7Ga2Ge2", "space_group": "P-6m2", "property": "orbital make-up of the electronic states", "method": {"name": "r²SCAN, with Löwdin's projections of the states", "program": "our DFT code", "known_error": "In our tests on 61 crystals, our DFT code and VASP agreed within 0.05 eV on a centre and 1 point on a share nine times in ten, but another choice of orbitals often changes a share by 10 to 60% of itself, and typically moves a centre by 0.1 eV, or by 0.3 for an early metal's d and 0.7 for a metal's p."}, "notes": ["Our DFT code projects the states on free atoms' orbitals, made orthogonal by Löwdin's method, and our own script averages over energy, so counts and shares are approximate.", "A shell's centre is the mean energy of the middle 80% of its filled states, over all its element's atoms, and its marks are the means around their 10% and 90% points. Its count includes its share of the bonds, so a formally empty shell has one too.", "Energies are from the Fermi level, and states are counted down to −12 eV, or −17 for Ga 4s, Ga 4p, Ge 4s and Ge 4p. A shell may have gaps between its marks, so its centre is a mean and needn't be a level. Weight in a distant band can pull a mark far out, and the centre too.", "Densities of states are of both spins, and are converged to about 5%, except beside narrow peaks and in dips. Those at the Fermi level are averaged over about 0.1 eV, so beside a steep edge they take in its tail.", "The rest of the states lies in shells that aren't named, such as most elements' outer s, or in no orbital, as between the atoms. Most metals' empty p shells aren't projected on, so their neighbours' counts and shares take in part of that weight."], "values": {"filled_shells": {"Ni 3d": {"electrons_per_atom": 8.9, "centre_eV": -2.02, "lower_mark_eV": -3.9, "upper_mark_eV": -0.8}, "Ga 4s": {"electrons_per_atom": 1.3, "centre_eV": -7.11, "lower_mark_eV": -9.3, "upper_mark_eV": -3.5}, "Ga 4p": {"electrons_per_atom": 2.4, "centre_eV": -3.78, "lower_mark_eV": -8.2, "upper_mark_eV": -1.1}, "Ge 4s": {"electrons_per_atom": 1.5, "centre_eV": -9.73, "lower_mark_eV": -11.6, "upper_mark_eV": -4.5}, "Ge 4p": {"electrons_per_atom": 3.0, "centre_eV": -4.58, "lower_mark_eV": -7.4, "upper_mark_eV": -1.6}}, "states_at_the_fermi_level_per_eV_per_atom": 0.39, "mean_states_per_eV_per_atom_in_ranges_from_the_fermi_level": {"−1.5 to 0 eV": 1.55, "−0.3 to 0 eV": 0.52, "0 to 0.3 eV": 0.42, "0 to 1.5 eV": 0.35}, "shares_at_the_fermi_level_percent": {"Ni 3d": 70, "Ge 4p": 11, "Ga 4p": 10, "Ge 4s": 2, "Ga 4s": 1, "the rest": 6}, "states_at_the_fermi_level_per_eV_per_atom_of_its_element": {"Ni 3d": 0.43, "Ga 4s": 0.029, "Ga 4p": 0.21, "Ge 4s": 0.034, "Ge 4p": 0.23}}, "structure": {"cell": {"a": 3.945, "c": 9.868}, "sites": [["Ni", "1a", 0, 0, 0], ["Ni", "2h", "1/3", "2/3", 0.1256], ["Ni", "2h", "1/3", "2/3", 0.3757], ["Ni", "2i", "2/3", "1/3", 0.2528], ["Ga", "1e", "2/3", "1/3", 0], ["Ga", "1f", "2/3", "1/3", 0.5], ["Ge", "2g", 0, 0, 0.259]], "relaxed_in": "r²SCAN", "starting_structure": "a calculated one from the Materials Project"}, "ground_state": {"method": "r²SCAN", "program": "our DFT code", "energy_above_hull_meV_per_atom": 50, "magnetic_order": "none"}, "notes_on_the_results": {"notes": ["Within 1.5 eV of the Fermi level the density of states, per eV and atom and averaged over about 0.1 eV, is highest (3.11) at −1.15 eV. It stays above half of that from −1.48 to −0.73 eV. Within 1.5 eV of the Fermi level it is lowest (0.21) at +1.40 eV."]}, "run_times": {"this_property": ["Our DFT code, r²SCAN single point with density of states (11 atoms, 400 k-points, 2,527-point k-mesh for the density of states): 17 s on 16 vCPUs (AMD EPYC)."]}}